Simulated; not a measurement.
{"formula": "Li2SrSnS4", "space_group": "I-42m", "property": "phonon spectrum", "method": {"name": "harmonic phonons by finite displacements in r²SCAN", "program": "The DFT code for the forces and phonopy 4.13 for the interpolation, with our own scripts for the force constants and sums", "known_error": "In our tests of r²SCAN on insulators without moments, the highest optical frequency at Γ, without any longitudinal shift, was typically 1.3% from the measured one (91 crystals) and the entropy at 298 K 1.2% (62), with nine in ten within about 6 and 4%, but one soft polar mode was 30% too low."}, "notes": ["The force constants are from frozen waves at 7 distinct wavevectors, on a superlattice that is at least 13 Å across.", "The LO–TO splitting is from Born charges and ε∞ found by perturbation theory with r²SCAN.", "The optical frequencies at Γ are without the shift of the longitudinal modes.", "The sums over the modes are given whether or not the crystal survives to each temperature, and leave out anharmonicity and thermal expansion.", "An instability between the calculated wavevectors could be missed, as could a weak one to a uniform strain.", "The Debye temperature is that of a Debye spectrum with the same mean frequency, and can lie far from the usual one, which rests on the sound waves.", "The dispersion's lines are in the reciprocal axes of the conventional cell, and run from Γ up to the wave that doubles the primitive cell. A point with * is interpolated, which is least sure for the lowest branches, and can make a real mode imaginary. At ζ = 0 the longitudinal modes have their shift for that direction.", "Wavevectors q are in the reciprocal axes of the conventional cell.", "The values leave out spin–orbit coupling.", "The remaining notes are on the crystal's structure and ground state.", "The gap in r²SCAN is typically 20 to 30% too narrow, by our tests."], "values": {"has_imaginary_modes": false, "highest_frequency_cm-1": 425, "optical_frequencies_at_gamma_cm-1": [100, 100, 101, 150, 150, 158, 158, 165, 181, 196, 200, 208, 247, 343, 343, 343, 350, 350, 362, 365, 365], "highest_longitudinal_frequency_at_gamma_cm-1": 425, "frequencies_at_zone_boundary_cm-1": {"q = (1/2, 1/2, 0)": [66, 70, 74, 77, 98, 114, 116, 145, 147, 148, 172, 179, 193, 201, 238, 264, 333, 347, 350, 357, 357, 362, 365, 397], "q = (1/2, 0, 1/2)": [69, 76, 80, 82, 91, 97, 125, 144, 163, 171, 172, 179, 184, 194, 238, 240, 343, 344, 345, 357, 358, 362, 383, 390], "q = (0, 0, 1)": [73, 74, 74, 94, 94, 103, 122, 125, 125, 160, 160, 181, 199, 220, 228, 269, 342, 342, 359, 359, 360, 366, 386, 386]}, "dispersion_cm-1": {"(ζ, 0, 0)": {"ζ = 0": [0, 0, 0, 100, 101, 105, 150, 151, 158, 165, 177, 181, 196, 200, 208, 247, 343, 343, 343, 350, 362, 365, 365, 425], "ζ = 1/4*": [31, 33, 60, 95, 97, 102, 150, 150, 156, 163, 176, 183, 189, 195, 211, 251, 342, 342, 350, 350, 361, 362, 366, 421], "ζ = 1/2": [56, 63, 81, 87, 98, 99, 133, 139, 146, 171, 180, 183, 189, 190, 219, 258, 342, 343, 348, 353, 361, 364, 369, 410], "ζ = 3/4*": [68, 77, 79, 87, 96, 97, 121, 126, 140, 162, 167, 184, 196, 214, 221, 265, 341, 343, 353, 354, 366, 368, 377, 394], "ζ = 1": [73, 74, 74, 94, 94, 103, 122, 125, 125, 160, 160, 181, 199, 220, 228, 269, 342, 342, 359, 359, 360, 366, 386, 386]}, "(ζ, ζ, 0)": {"ζ = 0": [0, 0, 0, 100, 101, 105, 150, 151, 158, 165, 177, 181, 196, 200, 208, 247, 343, 343, 343, 350, 362, 365, 365, 425], "ζ = 1/8*": [24, 24, 43, 97, 98, 104, 150, 151, 154, 165, 175, 187, 188, 200, 210, 249, 341, 345, 345, 351, 362, 363, 365, 421], "ζ = 1/4*": [46, 46, 78, 89, 90, 101, 147, 148, 149, 165, 169, 175, 192, 201, 218, 254, 342, 346, 349, 352, 358, 362, 365, 413], "ζ = 3/8*": [60, 65, 79, 79, 98, 105, 129, 145, 146, 152, 173, 176, 194, 201, 231, 261, 338, 345, 350, 354, 357, 364, 364, 403], "ζ = 1/2": [66, 70, 74, 77, 98, 114, 116, 145, 147, 148, 172, 179, 193, 201, 238, 264, 333, 347, 350, 357, 357, 362, 365, 397]}, "(0, 0, ζ)": {"ζ = 0": [0, 0, 0, 100, 100, 108, 150, 150, 158, 158, 165, 196, 199, 200, 247, 254, 343, 343, 343, 350, 350, 365, 365, 384], "ζ = 1/4*": [27, 27, 39, 100, 100, 104, 146, 146, 159, 159, 165, 179, 203, 211, 243, 254, 343, 343, 344, 352, 352, 366, 366, 382], "ζ = 1/2": [50, 50, 72, 93, 100, 100, 137, 137, 155, 160, 160, 168, 207, 220, 234, 258, 342, 342, 348, 357, 357, 372, 372, 378], "ζ = 3/4*": [68, 68, 79, 95, 96, 96, 128, 128, 132, 160, 160, 176, 203, 222, 228, 265, 342, 342, 355, 359, 359, 371, 381, 381], "ζ = 1": [73, 74, 74, 94, 94, 103, 122, 125, 125, 160, 160, 181, 199, 220, 228, 269, 342, 342, 359, 359, 360, 366, 386, 386]}}, "density_of_states": {"bin_width_cm-1": 25, "percent_of_modes": [0, 1, 7, 15, 3, 9, 10, 11, 3, 4, 3, 0, 0, 10, 18, 5, 1]}, "mean_frequency_cm-1": 216, "mean_frequency_by_element_cm-1": {"Li": 299, "Sr": 97, "Sn": 152, "S": 220}, "debye_temperature_of_the_mean_frequency_K": 414, "widest_gap_cm-1": 64, "branch_groups": [{"branches": 16, "range_cm-1": [0, 269], "kinetic_energy_percent": {"S": 51, "Sr": 19, "Li": 15, "Sn": 15}}, {"branches": 8, "range_cm-1": [333, 425], "kinetic_energy_percent": {"S": 47, "Li": 45}}], "zero_point_energy_meV_per_atom": 40.1, "vibrational_free_energy_meV_per_atom": {"50 K": 40, "100 K": 36, "200 K": 20, "298 K": -5, "600 K": -126, "1000 K": -344}, "vibrational_entropy_J_per_K_mol_atoms": {"50 K": 3.0, "100 K": 9.4, "200 K": 21.0, "298 K": 29.4, "600 K": 45.9, "1000 K": 58.4}, "isochoric_heat_capacity_J_per_K_mol_atoms": {"50 K": 5.9, "100 K": 12.9, "200 K": 20.0, "298 K": 22.4, "600 K": 24.3, "1000 K": 24.7}, "isochoric_specific_heat_at_298_K_J_per_g_K": 0.514, "mean_on_site_force_constant_N_per_m": {"Li": 39, "Sr": 56, "Sn": 254, "S": 111}, "rms_displacement_along_one_axis_at_298_K_Å": {"Li": 0.148, "Sr": 0.115, "Sn": 0.096, "S": 0.111}, "rms_displacement_along_one_axis_at_0_K_Å": {"Li": 0.096, "Sr": 0.047, "Sn": 0.038, "S": 0.056}, "rms_displacement_by_axis_at_298_K_Å": {"Li": {"c": 0.175, "perpendicular to c": 0.132}, "Sr": {"c": 0.119, "perpendicular to c": 0.113}, "Sn": {"c": 0.101, "perpendicular to c": 0.093}, "S": {"c": 0.122, "perpendicular to c": 0.105}}}, "structure": {"cell": {"a": 6.693, "c": 8.011}, "sites": [["Li", "4d", 0, 0.5, 0.25], ["Sr", "2a", 0, 0, 0], ["Sn", "2b", 0, 0, 0.5], ["S", "8i", 0.2074, 0.2074, 0.3289]], "relaxed_in": "r²SCAN", "starting_structure": "a measured one from the Crystallography Open Database"}, "ground_state": {"method": "r²SCAN", "program": "dft", "energy_above_hull_meV_per_atom": 0, "magnetic_order": "none"}, "notes_on_the_results": {"notes": ["The zone's boundary is listed only where a wave doubles the cell. The softest mode there has 42% of its kinetic energy on Sn, 36% on Sr and 22% on S, and moves the atoms mostly along c."]}, "run_times": {"this_property": ["r²SCAN single point, 11 runs (8 atoms, 128 k-points): 12 to 30 s each on 4 vCPUs (AMD EPYC), summing to 3.6 min.", "r²SCAN single point, 39 runs: from 9 s (16 atoms, 64 k-points) to 37 s (32 atoms, 32 k-points) on 16 vCPUs, summing to 12 min.", "r²SCAN DFPT permittivity and Born charges with their ground state (8 atoms, 5×5×5 k-mesh, further k-points of its own for the field's response): 8 s on 16 vCPUs (AMD EPYC).", "phonopy, phonon spectrum and thermal properties from given force constants (8 atoms): 2 s on 4 vCPUs (AMD EPYC).", "phonopy, phonon density of states from given force constants (8 atoms): 2 s on 4 vCPUs (AMD EPYC).", "phonopy, phonon dispersion from given force constants (8 atoms): 2 s on 4 vCPUs (AMD EPYC).", "Together these used 3.4 vCPU-hours."]}}